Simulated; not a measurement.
{"formula": "Ba4AgSe3", "space_group": "Pmmm", "property": "band gap", "method": {"name": "HSE06, without phonons or spin–orbit coupling", "program": "dft", "known_error": "In our tests HSE06 closed several narrow gaps, of up to 0.3 eV, and an optical one of 0.75 eV. A zero can also be false where the real crystal has a lower symmetry."}, "notes": ["The calculation keeps the crystal's symmetry, so it could miss a gap that needs orbitals or charges to order, or atoms to pair."], "caution": "Some of these results are doubtful; see the notes after them.", "values": {"band_gap_eV": 0.0}, "structure": {"cell": {"a": 4.653, "b": 6.612, "c": 9.547}, "sites": [["Ag", "1a", 0, 0, 0], ["Ba", "1e", 0, 0.5, 0], ["Ba", "1g", 0, 0.5, 0.5], ["Ba", "2s", 0.5, 0, 0.261], ["Se", "1c", 0, 0, 0.5], ["Se", "2t", 0.5, 0.5, 0.2519]], "relaxed_in": "r²SCAN+rVV10", "starting_structure": "a calculated one from the Open Quantum Materials Database"}, "ground_state": {"method": "r²SCAN+rVV10", "program": "dft", "energy_above_hull_meV_per_atom": 100, "band_gap_eV": 0.0, "magnetic_order": "ferromagnetic", "kind_of_order_is_decided_in_this_method": false}, "notes_on_the_results": {"notes": ["HSE06 loses the moments that r²SCAN+rVV10 has, so its result is for a state without any.", "The remaining notes are on the crystal's structure and ground state.", "The crystal's relaxation began in space group P2/m with 8 atoms in the primitive cell, and ended within 0.03 Å of the higher symmetry of space group Pmmm.", "The magnetic order is undecided, since no order with opposed spins was tried. DFT often gives a metal weak moments that the real one lacks, so this one's may not be real."]}, "run_times": {"this_property": ["HSE06 single point with band energies (8 atoms, 64 k-points, bands at 4 k-points, spin-polarised): 57 s on 16 vCPUs (AMD EPYC).", "PBEsol+U single point (8 atoms, 12 k-points, spin-polarised): 13 s on 4 vCPUs (AMD EPYC).", "HSE06 single point (8 atoms, 64 k-points, spin-polarised): 36 s on 16 vCPUs (AMD EPYC).", "Together these used 26 vCPU-minutes."]}}